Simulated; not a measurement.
{"formula": "NpH3", "space_group": "Cmc2_1", "property": "magnetic ordering temperature, exchange couplings and magnons", "method": {"name": "r²SCAN fit to collinear orders' energies, with a classical Monte Carlo", "program": "The DFT code and UppASD 6.0.2", "known_error": "Our tests had too few crystals with such spins to give its error."}, "notes": ["These values belong to the calculated collinear order, which may well not be the real one, and another order would have others.", "The couplings are from the energies of collinear orders, with the relaxed crystal held. 24 runs were made, in cells of up to 48 atoms. The k-meshes have 36 to 72 points.", "The Curie–Weiss temperature is much rougher than an ordering temperature, and can have the wrong sign where couplings compete.", "With the same couplings, quantum spins S would have mean-field and Curie–Weiss temperatures (S + 1)/S times as large as these classical ones.", "An element's sites are numbered as they come in the structure.", "The remaining notes are on the crystal's structure and ground state.", "A partly filled 5f shell has several states in r²SCAN, and a calculation can end in one that is up to 0.1 eV per atom above the lowest, with another gap and another ranking of the magnetic orders. An order of the 5f electrons can distort a crystal far more here than it really does: in our tests it strained a cubic one by 3.5%.", "The ground state's moments on neptunium are the spins alone, without the orbital moments that spin–orbit coupling brings. The real moments on neptunium, and their order, may be quite different, or they may vanish.", "r²SCAN puts the filled 5f levels of neptunium too high and the empty ones too low, so the real gap may be much wider than r²SCAN's.", "The ground state's two gaps alone don't show whether spin–orbit coupling has inverted the bands.", "With spin–orbit coupling a gap in r²SCAN is usually too narrow, unless the bands are inverted, so it needn't be nearer the real one than the gap without.", "r²SCAN can choose the wrong magnetic order, or give one to a crystal that really has none."], "caution": "The crystal's structure or ground state is in some doubt; see the notes after the results.", "values": {"curie_temperature_K": null}, "structure": {"cell": {"a": 11.281, "b": 6.524, "c": 6.725}, "sites": [["Np", "4a", 0, 0.1667, 0], ["Np", "8b", 0.166, 0.3347, 0.5002], ["H", "4a", 0, 0.1527, 0.3424], ["H", "4a", 0, 0.1954, 0.6574], ["H", "4a", 0, 0.4981, 0.9392], ["H", "8b", 0.1517, 0.3469, 0.1574], ["H", "8b", 0.1665, 0.0008, 0.5864], ["H", "8b", 0.1733, 0.3253, 0.8426]], "relaxed_in": "r²SCAN", "starting_structure": "a calculated one from the Materials Project"}, "ground_state": {"method": "r²SCAN", "program": "dft", "energy_above_hull_meV_per_atom": 41, "magnetic_order": "ferrimagnetic", "kind_of_order_is_decided_in_this_method": false}, "notes_on_the_results": {"notes": ["Because of the f moments of Np, none of the figures below is given as a value.", "They are fitted to E = −Σ J e·e over pairs of unit vectors, so a positive J favours parallel spins. There are 16 couplings, out to 6.5 Å, which take in those of longer bonds. Of the couplings, 5 are too small to tell from none, and taken as none. The fit misses the energies by 0.35 meV per spin, where those energies span 15 meV per spin. So large a misfit could hide weak couplings that matter, so the results are rough. The spins are Np2 4.0 and Np1 4.0 μB, by the orders' net moments. Spin–orbit coupling is left out, and the functional describes the f moments of Np badly, so what follows may be far from the truth.", "The chief couplings in meV, each with the first atom's number of such neighbours and how their spins lie: Np2–Np2 −0.94 (1 at 3.75 Å, parallel), −0.87 (2 at 3.77 Å, parallel), −3.14 (2 at 3.99 Å, parallel), +4.33 (2 at 4.01 Å, parallel), −1.59 (2 at 5.48 Å, parallel); Np2–Np1 −1.59 (2 at 3.76 Å, opposed), −2.77 (2 at 4.00 Å, opposed), −1.15 (1 at 5.50 Å, opposed); Np1–Np1 +4.05 (2 at 4.00 Å, parallel).", "All of one atom's couplings add up to: Np2 +6.38, Np1 +27.8 meV. In such a sum each counts as positive where it favours this order. In the model, parallel spins lie 13 meV per spin above this order, with the structure held.", "Cooled in UppASD, the model ends in a spiral or canted state, 2.7 meV per spin below this order. That gain is 28.7% of the cooled state's energy. In that state the Np2–Np2 pairs at 3.99 Å that are parallel in this order have a mean cosine of −0.69, and the Np2–Np2 pairs at 5.48 Å that are parallel in this order have a mean cosine of −0.69.", "In a classical Monte Carlo (UppASD) the cooled state orders at 48 K, against 78 K in mean field. That state isn't the collinear order that was calculated. The Curie–Weiss temperature is −49 K. In a ferrimagnet the Curie–Weiss temperature describes only the susceptibility far above the transition, and says little about the transition itself.", "The remaining notes are on the crystal's structure and ground state.", "The crystal's relaxation moved far from the starting structure.", "The crystal's structure is within 0.1 Å of space group P6_3cm.", "The crystal's relaxation began in space group P-3c1 with 24 atoms in the primitive cell, and didn't keep that symmetry.", "The crystal lies 41 meV per atom above another structure of this formula, one built by analogy with a form of UH₃, in space group Pm-3n.", "The magnetic order is undecided, since the order that was lowest in rougher runs has no final run on this structure.", "The pattern of the opposed spins is in doubt, since the order that was lowest in rougher runs seems to lack a change of structure by which the ground state gained."]}, "run_times": {"this_property": ["r²SCAN single point, 24 runs (spin-polarised): from 50 s (24 atoms, 72 k-points) to 5.8 min (48 atoms, 36 k-points) on 16 vCPUs (AMD EPYC), summing to 49 min.", "UppASD, classical Heisenberg Monte Carlo temperature scan with the model's ground state (6 spins and 40 couplings per cell, supercells of some thousands of spins): 21 s on 16 vCPUs (Intel Xeon).", "Together these used 13 vCPU-hours."]}}